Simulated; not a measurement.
{"film": "amorphous In–Ga oxide (In:Ga = 3:1)", "defect": "an oxygen vacancy", "method": "Plane-wave PAW DFT in VASP 6.6.1, with the potentials In_d, Ga_d_GW, Zn, O and H, at 450 eV, in a periodic amorphous cell of about 72 metal atoms, made self-consistent at the one k-point (¼, ¼, ¼). Each run begins with a rough one in PBEsol, which in a charged cell gives a BRMIX warning, as it starts from neutral atoms. Every run is a single point at a structure that r²SCAN relaxed in our DFT code, in a cell that a learned potential had quenched. A defect's structure is a minimum from a search about one site. It needn't be the lowest there, nor its charge the stable one. The cell has one defect for about 100 O, and a uniform background cancels any charge. Its O are matched to the perfect film's by the least movement, which also names any vacant site, and a distance from the defect is from the nearest of that site and its H. r²SCAN and LAK are meta-GGAs, and HSE06 is a screened hybrid. A shift is a core electron's binding energy, as XPS sees it, less its element's mean in the perfect cell. An initial-state shift has no hole, and is that of the depth of r²SCAN's 1s level, for the metals too. A shift with the hole comes from the cost in total energy of taking an electron from one atom's O 1s, In 3d, Ga 2p or Zn 2p shell and out of the cell, while the valence electrons relax, without spin, and the atoms and the other core electrons are held. That cost less the 1s level's depth is set against its mean over eight O, or two atoms of that metal, drawn at random from the perfect cell, and the difference is added to the initial-state shift. A defect's cell is aligned with the perfect one on the levels of the half of the atoms that lie furthest from the defect. The atoms described are any hydroxyl's O, the nearest metal to any H on metal and, where electrons are trapped, the nearby metal or pair of metals whose spheres gain most s electrons in r²SCAN. Beside an H, those must also match the metals that hold the electrons in our DFT code. If that leaves no O or no metal, the most changed one is added, which is that within 4 Å whose 1s level the defect moves most, up or down. In, Ga and Zn count as bonded to O within 2.65, 2.35 and 2.5 Å, and to H within 2.45, 2.2 and 2.25, and H to O within 1.3.", "film's_making": "The film is modelled by 8 cubic, periodic and stoichiometric cells of 180 atoms, with no surface and no hydrogen of their own. A learned potential cooled each from a melt, at 10 K/ps from 1,900 to 700 K, at no pressure. r²SCAN relaxed the cells to zero pressure, though a cube keeps a shear stress of about 1 GPa, and aged them: it put a vacancy (neutral, and +2) or a proton at each O, or a hydride beside each metal atom, relaxed, undid that and relaxed again, and kept any form that was over 0.04 eV lower with no O–O or metal–metal bond. A wider search can still find lower ones. A sputtered or ALD film isn't made so, and its structure may differ.", "known_errors": "An initial-state shift can have the wrong sign beside a defect: in our first 450 or so defects, r²SCAN's hole added 0.4 to 1.0 eV at a hydroxyl, and took 0.3 to 1.0 eV from a metal with trapped electrons, 0.2 ± 0.1 from a hydride's metal and 0.1 ± 0.2 from an O beside a vacancy. Beside a charged defect that was alone, with no free carriers, the shifts would be roughly 0.2 eV higher for each positive charge and lower for each negative one, which can be 100% of them, and that isn't added. The few drawn atoms leave the zero of the shifts with a hole unsure by about 0.04 eV, or 8% of a shift of 0.5 eV. In five defects' cells, a cutoff of 600 eV or four k-points moved r²SCAN's shifts by at most 0.01 eV, or 2% of their mean size. Between gases, such shifts were within about 5% of those of PySCF with all electrons, though each metal had only two or three gases. No larger cell was tried, and no second code has repeated a film.", "lab_check": "Against hydroxyls' measured O 1s shifts in eight crystalline hydroxides and oxyhydroxides, r²SCAN's were 14% (0.16 eV) off on average, mostly too small, which passes our bar of 25%. LAK's and HSE06's were 12% off. In amorphous InGaZnO₄, ZnGa₂O₄ and ZnAl₂O₄, seven separations of O 1s from a metal's line, less the same in that metal's own oxide, were 92% (0.23 eV) off in r²SCAN, which misses that bar, though the sources themselves scatter by 0.1 to 0.3 eV. The shifts of metal–metal bonds in GaSe and InSe had the right sign and were 33% too small, but are too few for a test. No shift at a vacancy or a hydride was checked.", "series": "XPS shifts: oxygen vacancies in amorphous In–Ga oxide (In:Ga = 3:1)", "cell": {"name": "cell 2, site 76", "atoms_with_no_defect": "In54 Ga18 O108", "side_Å": 13.36, "film's_density_g/cm³": 6.51}, "charge": "+2", "metals_about_the_vacant_site_in_the_perfect_film": "In2Ga", "atoms_within_4_Å_of_the_defect_or_described_below,_by_their_numbers_in_this_cell,_xyz_in_Å": "the vacant site: 0.00 0.00 0.00; In 18: 1.88 -1.56 0.15; O 173: 2.13 0.04 -1.26; In 20: 1.71 1.89 0.02; O 73: 0.27 -2.58 -0.75; O 176: -1.63 0.22 -2.20; O 121: 2.34 0.25 1.45; O 177: 0.34 2.21 1.66; O 95: -2.76 0.50 0.91; Ga 56: -2.85 0.09 -0.89; O 134: -0.32 -0.21 3.08; In 17: -1.75 2.22 1.47; Ga 71: -1.50 -2.77 -1.26; O 151: -2.88 -1.77 -0.56; O 133: 1.07 2.80 -1.75; O 86: 1.25 -2.59 1.96; O 100: -1.50 3.13 -0.47; Ga 68: -0.21 -2.00 2.95; In 5: -0.83 2.07 -2.80; In 21: 1.44 0.97 3.23; O 152: -1.88 -2.47 2.32", "atoms": [{"line": "O 1s of atom 121", "is": "the most changed O within 4 Å", "neighbours_(and_how_many_O_each_metal_has)": "In at 2.12 Å (6 O), In at 2.17 Å (5 O), In at 2.26 Å (6 O), In at 2.27 Å (5 O)", "from_the_defect_Å": 2.76, "in_the_perfect_film": "In at 2.11 Å (5 O), In at 2.12 Å (6 O), In at 2.21 Å (6 O), In at 2.45 Å (6 O)", "moved_from_there_Å": 0.04, "initial-state_shift_in_r²SCAN_eV": 0.52, "of_which_the_change_from_the_perfect_film_eV": 0.35, "shift_with_the_hole_eV": {"r²SCAN": 0.26, "LAK": 0.24, "HSE06": 0.29}}, {"line": "Ga 2p of atom 56", "is": "the most changed metal within 4 Å", "neighbours": "O at 1.80, 1.85, 1.88 and 1.89 Å; nearest metal In at 2.96 Å", "from_the_defect_Å": 2.99, "in_the_perfect_film": "O at 1.81, 1.81, 1.87 and 1.88 Å; nearest metal In at 2.98 Å", "moved_from_there_Å": 1.22, "initial-state_shift_in_r²SCAN_eV": 0.15, "of_which_the_change_from_the_perfect_film_eV": 0.52, "shift_with_the_hole_eV": {"r²SCAN": 0.16, "LAK": 0.19, "HSE06": 0.17}}], "other_atoms_within_4_Å": {"columns": "the atom (and its neighbours), its distance from the defect in Å, its initial-state shift in r²SCAN, and the change in that from the perfect film, in eV", "rows": ["In 18 (5 O, was 6 O) 2.45 0.65 0.49", "O 173 (In4) 2.47 0.21 0.31", "In 20 (6 O) 2.55 0.49 0.41", "O 73 (In2Ga) 2.70 -0.17 0.05", "O 176 (InGa2) 2.74 0.14 0.13", "O 177 (In4) 2.78 0.39 0.26", "O 95 (In2Ga, was In3Ga) 2.95 0.31 0.09", "O 134 (In2Ga) 3.11 0.04 0.10", "In 17 (5 O) 3.19 0.05 0.10", "Ga 71 (4 O) 3.39 0.22 0.14", "O 151 (InGa2) 3.42 0.32 0.20", "O 133 (In4) 3.47 -0.21 0.07", "O 86 (In2Ga) 3.48 0.32 0.03", "O 100 (In3, was In4) 3.50 -0.09 0.12", "Ga 68 (4 O) 3.57 -0.16 0.03", "In 5 (5 O, was 6 O) 3.58 0.23 0.03", "In 21 (6 O) 3.67 0.11 0.08", "O 152 (In2Ga) 3.88 -0.22 0.11"]}, "initial-state_shifts_in_r²SCAN_of_the_cell's_107_O": {"mean_change_from_the_perfect_film_of_the_12_within_4_Å_eV": 0.15, "greatest_eV": {"here": 0.72, "at_the_same_sites_in_the_perfect_film": 0.83}, "number_over_+0.8_eV": {"here": 0, "at_the_same_sites_in_the_perfect_film": 1}}, "rough_addition_to_the_shifts_beside_the_defect_if_it_were_alone,_with_no_background_or_free_carriers,_as_a_point_charge_in_the_film's_calculated_static_permittivity_eV": 0.34, "mean_seconds_for_one_hole_on_16_vCPUs,_with_the_last_two_starting_from_r²SCAN's_orbitals": {"the start in PBEsol": 274, "r²SCAN": 416, "LAK": 648, "HSE06": 2684}, "run_times": ["r²SCAN ground state, with core levels and field gradients, in VASP, 2 runs (179 to 180 atoms): 739 to 782 s each on 16 vCPUs (AMD EPYC, Intel Xeon).", "single points with a core hole in r²SCAN, then LAK, then HSE06, in VASP, 2 runs (179 atoms): 3,908 to 4,137 s each on 16 vCPUs (AMD EPYC).", "LAK ground state, with core levels and field gradients, in VASP (179 atoms): 894 s on 16 vCPUs (Intel Xeon).", "HSE06 ground state, with core levels and field gradients, in VASP (179 atoms): 3,060 s on 16 vCPUs (Intel Xeon)."]}